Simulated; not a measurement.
{"formula": "CoFeSb4O12", "space_group": "Cmmm", "property": "altermagnetism and spin splitting", "method": {"name": "r²SCAN+U (U = 2.3 eV on Co and 2.5 eV on Fe)", "program": "dft", "known_error": "Its classing of a given order agreed with a second analysis for all 137 antiferromagnets in our tests, so it is as sure as the calculated order and structure."}, "notes": ["These values belong to the calculated collinear order, which may well not be the real one, and another order would have others.", "The values leave out spin–orbit coupling.", "The remaining notes are on the crystal's structure and ground state.", "In our tests on oxides, the gap in r²SCAN with a U missed measured ones by 0.5 eV on average, and was about as often too wide as too narrow.", "r²SCAN+U can choose the wrong magnetic order, or give one to a crystal that really has none."], "caution": "The crystal's structure or ground state is in some doubt; see the notes after the results.", "values": {"is_altermagnet": false, "largest_spin_moment_within_a_sphere_μB": 3.47}, "structure": {"cell": {"a": 6.613, "b": 6.622, "c": 9.358}, "sites": [["Co", "2a", 0, 0, 0], ["Fe", "2c", 0.5, 0, 0.5], ["Sb", "4k", 0, 0, 0.3315], ["Sb", "4l", 0, 0.5, 0.167], ["O", "4g", 0.3104, 0, 0], ["O", "4j", 0, 0.188, 0.5], ["O", "8n", 0, 0.1992, 0.1731], ["O", "8o", 0.3003, 0, 0.3251]], "relaxed_in": "r²SCAN+U (U = 2.3 eV on Co and 2.5 eV on Fe)", "starting_structure": "a guess, made by putting other elements into another crystal's structure, and relaxing or resizing it with learned potentials"}, "ground_state": {"method": "r²SCAN+U", "program": "dft", "energy_above_hull_meV_per_atom": 0, "magnetic_order": "antiferromagnetic"}, "notes_on_the_results": {"notes": ["In the calculated order, spins are opposed in half of the Co–Co pairs at 4.68 Å and in half of the Fe–Fe pairs at 4.68 Å. The real crystal's pattern can be another.", "It isn't an altermagnet, since a translation takes one spin's atoms to the other's, which makes the two spins' bands the same at every k-point. None of the orders that were searched is one.", "The remaining notes are on the crystal's structure and ground state.", "The ground state's band edges weren't searched for again with spin–orbit coupling, so its gap with that may be too wide."]}}